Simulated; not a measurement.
{"formula": "AgCuGa2O4", "space_group": "P-6m2", "property": "point defect", "of": {"defect": "interstitial O"}, "method": {"name": "r²SCAN supercell at one k-point, searched from several starting structures in PBEsol, corrected for its size, and set against HSE06's band edges", "program": "VASP 6.6.1, with our DFT code for the band edges and the permittivity, and pydefect 0.10.1 for the correction"}, "notes": ["Charges from +2 to −2 were calculated, in a supercell of 96 atoms whose images lie 10.3 Å apart. There, at one mean-value k-point, away from Γ, VASP relaxed 17 defect structures with PBEsol, and then, with r²SCAN, the best at each charge that the defect held. A relaxation stops, often at its first step in the second functional, once it is predicted to gain under 4 meV more in the first or 8 meV in the second, and that gain is counted. One that runs out of steps may have up to 50 meV left. The size correction (after Kumagai and Oba) uses a static permittivity of 7.6 to 11.6 by axis.", "O₂ is taken as no richer than at 1000 K and 1 bar, and all else is at 0 K.", "The remaining notes are on the crystal's structure and ground state.", "r²SCAN binds monovalent Cu in oxides too weakly against divalent Cu and the metal, by about 0.1 eV for each Cu atom in our test against measurement. So it makes Cu₂O unstable against CuO and Cu, though the real one is stable.", "r²SCAN puts Cu's and Ag's filled d levels too high, so such a compound's gap is typically 0.8 to 1.5 eV too narrow, and can close."], "caution": "Some of these results are doubtful; see the notes after them.", "structure": {"cell": {"a": 2.976, "c": 11.924}, "sites": [["Ag", "1a", 0, 0, 0], ["Cu", "1d", "1/3", "2/3", 0.5], ["Ga", "2i", "2/3", "1/3", 0.2605], ["O", "2g", 0, 0, 0.1763], ["O", "2h", "1/3", "2/3", 0.3449]], "relaxed_in": "r²SCAN", "starting_structure": "a calculated one from the Open Quantum Materials Database"}, "values": {"host_band_gap_eV": 1.64, "stable_charges": [1, 0], "transition_levels": [{"charges": "+1/0", "above_valence_band_eV": 0.73, "below_conduction_band_eV": 0.92}], "formation_energy_with_fermi_level_at_valence_band_top_eV": {"+1": 0.67, "0": 1.39, "-2": 5.64}, "formation_energy_with_fermi_level_in_mid_gap_eV": 1.39, "growth_for_these_energies": {"favours_the_defect": "most", "chemical_potentials_from_elements_at_0_K_eV": {"O": -1.1}, "in_equilibrium_with": ["the phases into which the crystal would decompose, in its place", "O₂ gas at 1000 K and 1 bar"]}, "opposite_growth": {"chemical_potentials_from_elements_at_0_K_eV": {"O": -1.44}, "in_equilibrium_with": ["the phases into which the crystal would decompose, in its place", "solid CuO from the Materials Project", "solid Ga₂O₃ from the Materials Project", "solid CuGaO₂ from the Materials Project"], "adds_to_formation_energy_eV": 0.34}, "unpaired_electrons": {"+1": 1, "0": 2}, "capture_of_a_carrier": {"charge_before": 1, "captures": "electron", "zero_phonon_line_eV": 0.92, "relaxation_energy_eV": 0.27, "mean_phonon_energy_meV": 77, "huang_rhys_factor": 3.5, "classical_barrier_to_nonradiative_capture_eV": 0.39, "emission_peak_if_radiative_eV": 0.65, "emission_width_at_300_K_eV": 0.36}}, "ground_state": {"method": "r²SCAN", "program": "our DFT code", "energy_above_hull_meV_per_atom": 31, "magnetic_order": "none"}, "notes_on_the_results": {"notes": ["Aligned by the mean electrostatic potential, HSE06's valence-band top lies 0.78 eV below r²SCAN's, and its conduction-band bottom 0.23 eV above r²SCAN's, whose gap is 0.64 eV with the supercell's settings. Unless it is said below, a deep level stays put while those edges move, so its depth changes by that edge's shift.", "No negative state was found to be stable in the gap (though the crossing (0/−2) lies only 0.48 eV inside the conduction band).", "At a charge of 0, with two unpaired electrons and 78% of the atoms' spin on one O and three Cu, it has 3 Cu at 1.87 Å. At a charge of +1, with one unpaired electron and 70% of the atoms' spin on three Cu and one O, it has 3 Cu at 1.83 to 1.87 Å.", "These energies put the crystal 31 meV per atom above its competing phases of other formulas, so it is taken as level with them, which narrows the chemical potentials' range or fixes them. From its element at 0 K, whatever else that would form, it costs 1.10 eV less.", "At a charge of +1 the defect can capture an electron from the conduction-band bottom, which frees 0.92 eV. The atoms then move, by 0.7 amu^½ Å in mass-weighted distance, and give 0.27 eV to phonons, so the emission peaks at 0.65 eV. Of that relaxation, 0.15 eV is the correction for the cell's size, mostly for the ions' polarisation beyond it. The motion and its forces are only those within the cell. By the forces that set off that motion, the phonons' mean energy is 77 meV, and so the Huang–Rhys factor is 3.5. That makes the band 0.34 eV wide at half its height in the cold, and 0.36 eV at 300 K. The two states' parabolas cross 0.39 eV up, which is the classical barrier to capture without light. Any error in HSE06's gap passes into these energies. Stiff modes rule the phonons' mean energy, so the Huang–Rhys factor is a lower bound. In our tests in GaN, this method's emission peaks were 0.15 to 0.9 eV too low.", "These numbers aren't settled, and are only for information. With the Fermi level at the valence-band top, the formation energy came out at 0.76 eV at a charge of +2.", "With the Fermi level at the valence-band top, the formation energy is 4.35 eV at a charge of −1. By these runs that charge is never stable, and in a larger cell the defect may not keep it.", "The level (+1/0) lies inside r²SCAN's own valence band, and would leave the gap if it moved with that edge to HSE06's. Each charge's spin was chosen at a k-point that splits degenerate levels, and in PBEsol unless another came close there, so a higher one may be the true one. Only its likeliest places were calculated, so a lower one may have been missed. Only the nearest neighbours are listed, so longer bonds may be left out."], "on_the_method": {"known_error": "This sort of defect wasn't checked systematically, but donors' levels deeper than 0.1 eV were 0.4 eV from measured ones on average, and anion vacancies' 0.6 eV; formation energies were 0.5 eV off for Schottky and Frenkel pairs, nearly all in halides, and a like calculation of neutral oxygen vacancies was 0.8 eV off."}}, "run_times": {"this_property": ["Our DFT code, r²SCAN single point (8 atoms, 128 k-points): 8 s on 4 vCPUs (AMD EPYC).", "Our DFT code, HSE06 single point with band energies (8 atoms, 243 k-points, bands at 4 k-points): 70 s on 16 vCPUs (AMD EPYC).", "Our DFT code, r²SCAN single point with band energies (8 atoms, 300 k-points, bands at 4 k-points): 6 s on 4 vCPUs (AMD EPYC).", "Our DFT code, r²SCAN DFPT Γ-point phonons, permittivity and Born charges with their ground state (8 atoms, 363 k-points, further k-points of its own for the field's response): 34 s on 16 vCPUs (AMD EPYC).", "pydefect, finite-size charge corrections, 16 runs: 2 to 4 s each on 4 vCPUs (AMD EPYC), summing to 45 s.", "Its runs, timed or not, include those on the perfect crystal, and any on an element, but not those behind its hull of competing phases."]}}